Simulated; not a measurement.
{"formula": "HgBeS2", "space_group": "Pna2_1", "property": "point defect", "of": {"defect": "Li on Hg's site"}, "method": {"name": "HSE06 supercell at one k-point, with the atoms held where r²SCAN left them after a search in PBEsol, and corrected for its size", "program": "VASP 6.6.1, with our DFT code for the band gap and the permittivities, and pydefect 0.10.1 for the correction"}, "notes": ["Charges from +1 to −1 were calculated, in a supercell of 64 atoms whose images lie 11.8 Å apart. There, at one mean-value k-point, away from Γ, VASP relaxed ten defect structures with PBEsol, and then, with r²SCAN, the best at each charge that the defect held. A relaxation stops, often at its first step in the second functional, once it is predicted to gain under 4 meV more in the first or 8 meV in the second, and that gain is counted. One that runs out of steps may have up to 50 meV left. The size correction (after Kumagai and Oba) uses a static permittivity of 12.7 to 13.5 by axis.", "This Li has no valence electron left to give once the defect's charge is −1, so at +1 the further holes are on the host's atoms. Only the nearest neighbours are listed, so longer bonds may be left out.", "The remaining notes are on the crystal's structure and ground state.", "The gap in r²SCAN is typically 20 to 30% too narrow, by our tests."], "caution": "Some of these results are doubtful; see the notes after them.", "structure": {"cell": {"a": 6.446, "b": 7.65, "c": 6.249}, "sites": [["Hg", "4a", 0.0867, 0.1249, 0], ["Be", "4a", 0.0701, 0.6254, 0.0065], ["S", "4a", 0.0507, 0.5936, 0.6683], ["S", "4a", 0.1122, 0.1553, 0.5956]], "relaxed_in": "r²SCAN", "starting_structure": "a calculated one from the Alexandria database"}, "values": {"host_band_gap_eV": 2.58, "stable_charges": [1, -1], "transition_levels": [{"charges": "+1/-1", "above_valence_band_eV": 0.53, "below_conduction_band_eV": 2.04}]}, "ground_state": {"method": "r²SCAN", "program": "our DFT code", "energy_above_hull_meV_per_atom": 44, "magnetic_order": "none"}, "notes_on_the_results": {"notes": ["VASP then ran HSE06 on two of the defect's structures and on the perfect cell, with the atoms held. Those are the states that were stable in r²SCAN or might become so, and the hybrid hasn't tested any other charge. The valence-band top is the perfect cell's highest level, moved by r²SCAN's step from its k-point to the true top, and the gap of 2.6 eV is HSE06's by our DFT code. These values leave out spin–orbit coupling, which hardly changes the ground state's gap.", "As the Fermi level rises through the gap, the defect's charge goes from +1 to −1. (+1/−1) lies 0.53 eV above the valence-band top and 2.04 eV below the conduction-band bottom. It takes more than one electron at once (negative U), and there the charge 0 lies 0.48 eV higher by a hydrogen-like estimate.", "Counting from the valence-band top, the study from r²SCAN's energies, in the same gap, has (+1/−1) at 0.47 eV.", "At a charge of −1, it has 4 S at 2.45 to 2.48 Å, where Hg had 4 S at 2.54 to 2.57 Å. At a charge of +1, it has 4 S at 2.38 to 2.55 Å, where Hg had 4 S at 2.54 to 2.57 Å, and lies 0.3 Å off the site, and one S atom has moved 1.1 Å off its site, and two S have formed a bond of 2.10 Å.", "HSE06 often makes so wide a gap too narrow, by a few tenths of an eV or, in the widest, by over 2 eV, so levels may lie further from one edge or both than is given, and one just inside the true gap may be missed."], "on_the_method": {"known_error": "Only two deep acceptors' levels were checked, which were 0.06 and 0.13 eV deeper than measured."}}, "run_times": {"this_property": ["Our DFT code, r²SCAN single point (16 atoms, 36 k-points): 13 s on 4 vCPUs (AMD EPYC).", "Our DFT code, HSE06 single point (16 atoms, 36 k-points): 59 s on 16 vCPUs (AMD EPYC).", "Our DFT code, r²SCAN single point with band energies (16 atoms, 64 k-points, bands at 4 k-points): 16 s on 4 vCPUs (AMD EPYC).", "Our DFT code, r²SCAN DFPT Γ-point phonons, permittivity and Born charges with their ground state (16 atoms, 54 k-points, further k-points of its own for the field's response): 54 s on 16 vCPUs (AMD EPYC).", "pydefect, finite-size charge corrections, 12 runs: 2 to 3 s each on 4 vCPUs (AMD EPYC), summing to 25 s.", "Its runs, timed or not, include those on the perfect crystal, and the semilocal search for the defect's structures."]}}